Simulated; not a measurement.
{"formula": "Sm3CuSnS7", "space_group": "P6_3", "property": "piezoelectric response", "method": {"name": "r²SCAN, from the Berry phases and stresses of strained cells, the Born charges and the vibrations at Γ, at 0 K", "program": "our DFT code", "known_error": "In our tests of r²SCAN on three crystals like wurtzite, d₃₃ was 2 to 20% from the measured one, and a soft crystal's coefficients, or those whose electrons' and atoms' parts largely cancel, can be much further off; none of those tests used our PAW files with 4f in the core."}, "notes": ["The coefficients are the independent ones of one domain, in Voigt's notation, with x along a and y in the plane of a and b. e is for a held strain, and d for a free crystal. Both change sign in the inverted crystal.", "The values leave out spin–orbit coupling.", "The remaining notes are on the crystal's structure and ground state.", "Sm is calculated as trivalent, with its 4f electrons held in the core, so their moment and levels are left out. Its PAW file is pslibrary's, regenerated with an added f projector that was set by agreement with VASP.", "Sm's empty 4f level may really lie below the conduction band, and narrow the gap.", "r²SCAN puts Cu's and Ag's filled d levels too high, so such a compound's gap is typically 0.6 to 1.1 eV too narrow, and can close.", "The ground state's values with spin–orbit coupling are our DFT code's without it, plus the changes that VASP finds in r²SCAN, since our DFT code can't add it with our PAW files that hold 4f electrons in the core."], "values": {"largest_longitudinal_e_C_per_m2": 1.12, "largest_longitudinal_d_pC_per_N": 41.2, "largest_shear_d_pC_per_N": 44.0, "size_of_hydrostatic_d_pC_per_N": 11.8, "largest_longitudinal_g_mV_m_per_N": 227, "largest_thickness_coupling_k2_percent": 13.3, "largest_shear_thickness_coupling_k2_percent": 14.7, "largest_clamped_film_e31f_C_per_m2": 1.08, "largest_harvesting_figure_GPa": 7.6, "e_C_per_m2": {"e14": 0.05, "e15": 0.16, "e31": 0.17, "e33": -1.12}, "d_pC_per_N": {"d14": 1.5, "d15": 4.9, "d31": 14.7, "d33": -41.2}, "elastic_constants_GPa": {"C11": 114, "C12": 38.0, "C13": 50.2, "C33": 63.0, "C44": 33.1}}, "structure": {"cell": {"a": 9.921, "c": 6.256}, "sites": [["Sm", "6c", 0.1484, 0.3596, 0], ["Cu", "2a", 0, 0, 0.0981], ["Sn", "2b", "1/3", "2/3", 0.4317], ["S", "2b", "1/3", "2/3", 0.8114], ["S", "6c", 0.0851, 0.5645, 0.2585], ["S", "6c", 0.1103, 0.2574, 0.5715]], "relaxed_in": "r²SCAN", "starting_structure": "a calculated one from the Materials Project"}, "ground_state": {"method": "r²SCAN", "program": "our DFT code", "energy_above_hull_meV_per_atom": 0, "magnetic_order_without_4f_moments": "none"}, "notes_on_the_results": {"notes": ["The longitudinal e is largest in size along c, at −1.12 C/m². Of that, 0.00 comes from the electrons with the atoms held, and −1.12 from the atoms' shifts, to which the vibration at 188 cm⁻¹ (75% S and 19% Sm, by kinetic energy) gives −0.87.", "A plate's most nearly longitudinal thickness vibration has a coupling k² of up to 13.3%, with the plate's normal along c. Along it, the static permittivity with the cell held is 14.7, and the stiffness against stretching is 63 GPa. A shear thickness vibration's k² is up to 14.7%, with the normal along any direction 31° from c. Its motion is along (x, y, z) = (0.73, −0.01, −0.68) if the normal lies between x and z, with an e of 0.64 C/m² in size and a stiffness at zero field of 18.1 GPa. The static permittivity along that normal is 14.8.", "In a film that its substrate holds in the plane, the transverse coefficient e₃₁,f, which is the charge on its faces for a stretch in the plane, is up to 1.08 C/m² in size, with the film's normal along any direction 16° from c. With that normal, e₃₁,f is +1.08 C/m² for a stretch along (x, y, z) = (−0.02, 1.00, 0.00) if the normal lies between x and z, against +0.83 for one across that. Of the +1.08, −0.07 comes from the electrons with the atoms held, and +1.15 from the atoms' shifts, to which the vibration at 188 cm⁻¹ (75% S and 19% Sm, by kinetic energy) gives +0.65. The harvesting figure e₃₁,f²/ε is up to 7.6 GPa, with the normal along any direction 12° from c, where the film's relative permittivity is 17.3.", "In size, the largest longitudinal d is 41.2 pC/N, along c. The largest voltage coefficient g of a plate with electrodes on its faces, which is d over the free crystal's permittivity, both along its normal, is 227 mV m/N, along c. The largest shear coefficient of any cut is 44.0 pC/N in size, with the field along any direction 34° from c, and the shear in a plane that contains the field. The hydrostatic coefficient, which is the polarisation that an equal pressure on all sides gives, is 11.8 pC/N in size. For a field along the polar axis, in whichever sense gives the larger result, the least of the three principal strain coefficients is −14.7 pC/N."]}, "run_times": {"this_property": ["Our DFT code, r²SCAN DFPT Γ-point phonons, permittivity and Born charges with their ground state (24 atoms, 45 k-points, 288-point k-mesh for the field's response in a reduced basis): 22 min on 16 vCPUs (AMD EPYC).", "Our DFT code, r²SCAN single point with Berry-phase polarisation, 5 runs (24 atoms, 96 k-points): 12 to 41 s each on 16 vCPUs (AMD EPYC), summing to 2.0 min.", "Together these used 6.4 vCPU-hours."]}}